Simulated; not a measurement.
{"formula": "CuS", "space_group": "P6_3/mmc", "property": "the optical frequencies, with the atoms that move in each", "method": {"name": "lattice dynamics at Γ, starting from the crystal as relaxed in rVV10", "program": "VASP 6.6.1", "run_in": "rVV10", "as_run": ["VASP calculated the vibrations at Γ from displacements in rVV10, for the relaxed crystal."], "in_general": "The harmonic frequencies at the zone centre of the primitive cell are calculated in the ground state's own method and magnetic order, for a metal or an insulator. They leave out the longitudinal shift, anharmonicity and the rest of the zone, so they can't show that a crystal is stable. Against 15 or more crystals' measurements, r²SCAN's and HSE06's highest frequency was typically 2 or 3% off, more if soft. Our DFT code gives the force constants, or VASP the forces on displaced atoms, from which our own scripts take them. The scripts impose the crystal's symmetry and the acoustic sum rule, and find the modes."}, "notes": ["VASP calculated the vibrations at Γ from displacements in rVV10, for the relaxed crystal."], "caution": "Some of these results are doubtful; see the notes after them.", "values": {"lowest_optical_vibration_at_Γ_in_cm⁻¹": -12, "highest_vibration_at_Γ_without_the_longitudinal_shift_in_cm⁻¹": 414}, "structure": {"cell": {"a": 3.826, "c": 16.632}, "sites": [["Cu", "2c", "1/3", "2/3", 0.25], ["Cu", "4f", "1/3", "2/3", 0.6062], ["S", "2d", "1/3", "2/3", 0.75], ["S", "4e", 0, 0, 0.0642]], "relaxed_in": "rVV10", "starting_structure": "a measured one from the Crystallography Open Database"}, "notes_on_the_results": {"notes": ["Optical vibrations at Γ in cm⁻¹, each with the element that has the largest share of its kinetic energy: 12i (×2, 68% Cu), 2i (×2, 69% Cu), 25 (×2, 68% Cu), 32 (92% Cu), 33 (99% Cu), 61 (×2, 79% Cu), 62 (×2, 79% Cu), 100 (88% Cu), 103 (79% Cu), 135 (100% Cu), 176 (60% S), 201 (79% S), 225 (×2, 68% S), 226 (×2, 68% S), 231 (87% S), 251 (98% S), 251 (×2, 79% S), 252 (×2, 79% S), 336 (×2, 67% S), 336 (×2, 67% S), 411 (100% S), 414 (100% S).", "The lowest frequency is too near zero to tell whether the crystal would distort, since for such a vibration a real one under 35 cm⁻¹ can't be told from an imaginary one.", "By site, the lowest vibration's kinetic energy is 64% Cu1 and 31% S1.", "With an imaginary vibration, no element's frequency in step with its copies is given, nor the root mean square of all."], "on_the_method": {"caveats": ["The lowest frequency is too near zero to tell whether the crystal would distort, since for such a vibration a real one under 35 cm⁻¹ can't be told from an imaginary one."]}}, "run_times": {"this_calculation": ["VASP, rVV10 forces in one displaced cell for Γ phonons, 8 runs (12 atoms, 507 k-points): 2.4 to 6.1 min each on 16 vCPUs, summing to 37 min."]}}